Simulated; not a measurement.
{"what": "The least recoil energy that knocks W off a surface, as in sputtering and in the ion step of plasma atomic layer etching", "surface": "bare W(110), then modified (added H: 12 in the cell, or 14.2 per nm²)", "kick": "It's given to the W atom, along the outward normal.", "series": "Other records change the material, its ending, the modifier, its coverage, the kicked atoms or the angle.", "method": "Born–Oppenheimer molecular dynamics in plane-wave PAW DFT, with r²SCAN in VASP, a cutoff of 400 eV and no dipole correction. It has a shifted 2×2 mesh, Gaussian smearing of 0.2 eV, whose free energy it follows, and the PAW files H and W.", "search": "The kicked atoms are given one common velocity, and the rest start still, at 0 K. Velocity Verlet moves them on VASP's forces, with no thermostat and a time step that keeps each move under about 0.1 Å. As bonds stretch, the electrons are solved again from spin-polarised starts, and a lower state is taken. A trial near the threshold then goes back to about where that state became the lower. The energy that it still gains is added to the outward motion of the kicked atoms and their ligands. A trial ends once the leading atom has turned back, or has come clear, with whatever it carries, by 2.5 Å more than the covalent radii's sum and at least 4 Å, or by 0.8 Å less once it's over the whole slab and pulled by under 0.2 eV/Å. One that does neither in 1.6 ps or 700 steps, or that nears the slab's next image, counts as not leaving. One that is clear counts as leaving if it has energy to spare. That is its kinetic energy along the normal, less the binding that remains and the numerical drift of the total energy, of which a hot molecule, or one with atoms that weren't kicked, is charged only its rise's share. The binding comes from the slab and the fragment calculated apart, each neutral and as it stands. Kicks are tried until one that takes it off and one that doesn't lie within 6%. That assumes that a stronger kick never does less, which can fail where the atom runs into others or can take them with it. Where that seemed likely, a weaker kick was tried too.", "limits": "This is one site and one direction, and counts only the first flight. What leaves is taken to be neutral, and the electrons stay in their lowest state that was found. Their total spin is free to change, which a real flight may be too quick for, and would then cost more. There are no vibrations, which would spread the threshold, and no spin–orbit coupling, which would lower it for a heavy open-shell atom. It isn't the ion energy at which sputtering begins, since an ion passes on only part of its energy, and that has to be turned outwards.", "check_against_measurements": "Three thresholds in r²SCAN were checked against electron-beam damage. A threshold's largest part is the energy to free an atom, which was checked by 24 elements' cohesive energies, without zero-point or spin–orbit terms. In r²SCAN those are a mean of 0.36 eV (6%) off, and the differences between elements 0.51 eV (25%), of which 94% have the right sign. The three thresholds meet the marks that were set beforehand, but those differences miss theirs, of 20%, so a comparison between elemental solids is rough. W's own cohesive energy is 8.06 eV, 9.4% under the measured one (Kittel, 2005). Its bonds to other elements weren't checked.", "slab": "W₆₀H₁₂, over 85 Å². The slab was cut from the bulk crystal, with 5 atomic layers. The lowest 2 are held at the bulk's places. The modified layer is the lowest, in r²SCAN+rVV10 in our DFT code, of those that learned potentials proposed after 22,470 trial structures. A plasma leaves a layer that is less ordered, and often thicker. Its lattice is r²SCAN+rVV10's, from our DFT code. Its free atoms were relaxed in r²SCAN in VASP, to a largest force of 0.04 eV/Å.", "threshold_in_r²SCAN": {"eV": 11.1, "between_eV": [10.8, 11.39], "found": "as the middle of those two kicks, to within 2.7%", "the_W_leaves_just_above_it_as": "W", "ratio_to_the_frozen_removal_energy": 1.11}, "the_kicked_atoms": {"about": "In r²SCAN, before the kick. Bonds are judged by distance, up to 1.25 times the covalent radii's sum, but none is counted between a compound's cations, and only one for an H on a non-metal. Bader's charges scatter by about 0.1 e between like atoms.", "kicked_mass_Da": 183.8, "depth_of_the_W_under_the_highest_atom_Å": 1.1, "bonds_to_the_rest_Å": {"W–W": [2.7, 2.7, 2.74, 2.74, 2.74, 2.74, 3.09, 3.16, 3.16, 3.17], "W–H": [1.9, 2.04, 2.04]}, "in_the_way": "Going straight, a kicked W would pass 1.55 Å from H 59. They're 1.90 Å apart at rest, and their covalent radii sum to 1.93. So it probably has to squeeze past, and the threshold may not be a measure of its bonds alone.", "Bader_charges_e": {"the_kicked_W": 0.35, "mean_of_the_atoms_that_hold_it": {"H": -0.41, "W": 0.24}}}, "frozen_removal_energy": {"about": "The energy to take the kicked atoms far away with every atom frozen, theirs and the slab's, as single points on the r²SCAN structure. The slab and the free atoms are each neutral, and each the lowest that a few starting spins led to. The other methods start from r²SCAN's electronic states, and only rVV10 has long-range dispersion. Nothing relaxes, so it's more than a desorption energy.", "eV": {"r²SCAN": 10.0, "r²SCAN+rVV10": 10.4, "PBEsol": 11.41, "RPBE": 9.33}, "the_methods": "agree that it costs energy", "spread_eV": 2.08, "spread_%_of_r²SCAN's": 20.8, "moments_in_r²SCAN_μB": {"free W": 6, "the slab that is left": 0.0}, "note": "That is r²SCAN's lowest state of the free atom, but the real one's has 4 unpaired electrons, by ASE's table."}, "trials_in_r²SCAN": [{"kick_eV": 10.8, "outcome": "the W turned back", "after_fs": 336, "steps_calculated": 162, "highest_rise_Å": 3.68, "gained_by_changes_of_spin_state_eV": 0.03, "drift_of_the_total_energy_%_of_the_kick": 0.0}, {"kick_eV": 11.39, "outcome": "W leaves", "after_fs": 299, "steps_calculated": 148, "highest_rise_Å": 4.51, "kinetic_energy_along_the_normal_eV": 0.42, "binding_that_remains_eV": 0.17, "spare_eV": 0.25, "gained_by_changes_of_spin_state_eV": 0.04, "drift_of_the_total_energy_%_of_the_kick": 0.1}, {"kick_eV": 14.3, "outcome": "W leaves", "after_fs": 178, "steps_calculated": 87, "highest_rise_Å": 4.65, "kinetic_energy_along_the_normal_eV": 3.78, "binding_that_remains_eV": 0.18, "spare_eV": 3.59, "gained_by_changes_of_spin_state_eV": 0.04, "drift_of_the_total_energy_%_of_the_kick": 0.1}], "the_slowest_flight_that_left": {"about": "In r²SCAN, after the kick of 11.39 eV. The rise, the kinetic energy and the pull are along the normal, for the centre of mass of the kicked atoms with any ligands that hung on them, less any that have broken away. Their moment is that within the PAW spheres, which hold only part of it.", "columns": ["fs", "rise_Å", "kinetic_energy_eV", "the_cell's_potential_energy_eV", "pull_back_eV_per_Å", "moment_μB"], "rows": [[16.19, 0.55, 9.96, 1.3, 3.72, 0.0], [31.59, 1.02, 8.29, 2.96, 3.48, 1.42], [48.99, 1.51, 6.58, 4.5, 3.61, 2.13], [69.98, 2.02, 4.62, 6.36, 3.94, 2.71], [96.1, 2.53, 2.84, 8.13, 2.9, 3.53], [129.1, 3.03, 1.67, 9.26, 1.89, 4.03], [170.9, 3.5, 0.96, 9.98, 0.95, 4.41], [227.29, 4.0, 0.59, 9.96, 0.47, 4.51], [296.69, 4.5, 0.43, 9.9, 0.2, 4.55]], "hardest_pull_eV_per_Å": 4.09, "at_a_rise_of_Å": 1.87, "as_W_comes_clear": {"angle_from_the_normal_deg": 35, "kinetic_energy_of_its_sideways_motion_eV": 0.2, "kinetic_energy_of_the_slab_eV": 0.86, "largest_move_of_an_atom_of_the_slab_Å": 0.36}}, "least_energy_of_a_particle_that_could_give_the_kick": {"about": "By the kinematics of one elastic head-on collision, from the r²SCAN threshold. They hold only for one direct hit from behind the atom, as by an electron that has crossed a thin foil, and aren't thresholds for a plasma's ions.", "an_ion_eV": {"He": 133.0, "Ne": 31.1, "Ar": 18.9, "Kr": 12.9, "Xe": 11.4}, "an_electron_keV": 590.0}, "tests_of_the_method": {"The frozen removal energy in r²SCAN on a shifted 4×4 mesh": {"eV": 9.95, "difference_eV": -0.05, "difference_%": -0.5}}, "structure": {"about": "In Å, with atoms counted from 0.", "cell": [[10.485, 0.0, 0.0], [-3.813, 8.088, 0.0], [0.0, 0.0, 24.0]], "symbols": ["W", "W", "W", "W", "W", "W", "W", "W", "W", "W", "W", "W", "W", "W", "W", "W", "W", "W", "W", "W", "W", "W", "W", "W", "W", "W", "W", "W", "W", "W", "W", "W", "W", "H", "H", "H", "W", "W", "W", "W", "W", "W", "W", "W", "W", "H", "H", "H", "W", "W", "W", "W", "W", "W", "W", "W", "W", "H", "H", "H", "W", "W", "W", "W", "W", "W", "W", "W", "W", "H", "H", "H"], "positions": [[-0.477, 4.718, 2.0], [0.0, 7.414, 2.0], [1.43, 0.674, 2.0], [1.906, 3.37, 2.0], [2.383, 6.066, 2.0], [4.289, 2.022, 2.0], [4.766, 4.718, 2.0], [5.242, 7.414, 2.0], [6.672, 0.674, 2.0], [7.149, 3.37, 2.0], [-2.86, 6.066, 2.0], [-0.953, 2.022, 2.0], [0.953, 5.392, 4.235], [5.242, 0.0, 4.235], [2.86, 1.348, 4.235], [3.336, 4.044, 4.235], [3.813, 6.74, 4.235], [5.719, 2.696, 4.235], [6.196, 5.392, 4.235], [0.0, 0.0, 4.235], [8.102, 1.348, 4.235], [-1.906, 4.044, 4.235], [-1.43, 6.74, 4.235], [0.477, 2.696, 4.235], [2.382, 6.068, 6.477], [6.671, 0.676, 6.477], [5.242, 7.416, 6.478], [3.808, 6.75, 8.714], [8.098, 1.359, 8.714], [-0.004, 0.011, 8.714], [5.214, 7.471, 10.902], [-0.981, 2.079, 10.903], [1.402, 0.731, 10.903], [0.267, -0.567, 12.0], [4.079, 6.173, 12.0], [3.126, 0.781, 12.0], [4.288, 2.024, 6.478], [8.578, -3.368, 6.478], [7.148, 3.372, 6.477], [5.715, 2.707, 8.714], [10.004, -2.685, 8.714], [1.902, -4.033, 8.714], [7.121, 3.427, 10.903], [0.925, -1.965, 10.902], [3.308, -3.313, 10.902], [2.174, -4.611, 12.0], [5.986, 2.129, 12.0], [5.033, -3.263, 12.0], [7.625, 6.068, 6.478], [11.914, 0.676, 6.477], [10.484, 7.416, 6.477], [9.051, 6.751, 8.714], [13.34, 1.359, 8.714], [5.238, 0.01, 8.714], [10.457, 7.471, 10.903], [4.261, 2.079, 10.902], [6.644, 0.731, 10.902], [5.509, -0.567, 12.0], [9.323, 6.173, 12.0], [8.369, 0.781, 12.0], [9.531, 2.024, 6.477], [13.82, -3.368, 6.478], [12.39, 3.372, 6.478], [10.957, 2.706, 8.714], [15.247, -2.685, 8.714], [7.145, -4.033, 8.714], [12.363, 3.427, 10.903], [6.168, -1.965, 10.903], [8.55, -3.313, 10.903], [7.416, -4.611, 12.0], [11.229, 2.129, 12.0], [10.276, -3.263, 12.0]], "held_atoms": [0, 1, 2, 3, 4, 5, 6, 7, 8, 9, 10, 11, 12, 13, 14, 15, 16, 17, 18, 19, 20, 21, 22, 23], "kicked_atoms": [30], "direction_of_the_kick": [0, 0, 1], "moves_of_over_0.2_Å_by_the_end_of_the_trial_at_11.39_eV": {"W 30": [0.35, -0.87, 4.51], "H 33": [0.26, -0.09, 0.08], "H 34": [0.06, 0.02, -0.23], "H 59": [0.0, 0.08, -0.35], "H 71": [-0.08, 0.25, -0.05]}}, "run_times": ["r²SCAN relaxation in VASP (72 atoms): 735 s on 32 vCPUs (Intel Xeon).", "single point in VASP (r²SCAN), 6 runs (71 to 72 atoms): 187 to 637 s each on 32 vCPUs (AMD EPYC, Intel Xeon).", "single points of a free atom or molecule in VASP, in several spin states (r²SCAN) (1 atoms): 588 s on 16 vCPUs (AMD EPYC).", "a leg of a r²SCAN trajectory in VASP, 10 runs (72 atoms): 1,144 to 5,106 s each on 32 vCPUs (AMD EPYC, Intel Xeon).", "single points in VASP (r²SCAN, r²SCAN+rVV10, PBEsol, RPBE), 2 runs (71 to 72 atoms): 301 to 379 s each on 32 vCPUs (AMD EPYC, Intel Xeon).", "single points of a free atom or molecule in VASP, in several spin states (r²SCAN, r²SCAN+rVV10, PBEsol, RPBE) (1 atoms): 1,094 s on 16 vCPUs (AMD EPYC).", "r²SCAN single point in VASP, with Bader's charges by critic2 (72 atoms): 238 s on 32 vCPUs (AMD EPYC)."]}